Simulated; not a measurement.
{"formula": "TaNiB", "space_group": "Cmcm", "property": "Bader charges", "method": {"name": "r²SCAN, with Bader's analysis of the density", "program": "our DFT code", "known_error": "In our tests on over 100 crystals, our DFT code's and VASP's mean charges of an element differed by 0.01 e in the median, and by about 0.3 e at most, in perchlorates, where our DFT code's match a calculation with all the electrons."}, "notes": ["A Bader charge is not an oxidation state: in a salt it's usually smaller, and in an alloy it also counts how the atoms share the space.", "Our own script averages the atoms' charges, and gives any maximum of the density on a bond between two like atoms of a non-metal or metalloid to those atoms.", "Electrons between the atoms, as in an electride, count as an atom's unless the density has a maximum there.", "The values leave out spin–orbit coupling.", "The remaining notes are on the crystal's structure and ground state.", "A real form can lie above another if it is made at high pressure or temperature. DFT can also misrank two forms, as r²SCAN puts rutile above anatase, and hcp Co above bcc."], "caution": "The crystal's structure or ground state is in some doubt; see the notes after the results.", "structure": {"cell": {"a": 3.266, "b": 13.212, "c": 3.053}, "sites": [["Ta", "4c", 0, 0.0989, 0.25], ["Ni", "4c", 0, 0.2958, 0.25], ["B", "4c", 0, 0.4646, 0.25]], "relaxed_in": "r²SCAN", "starting_structure": "a calculated one from the Materials Project"}, "values": {"mean_charges_e": {"Ta": 1.47, "Ni": -0.46, "B": -1.01}, "mean_basin_volumes_Å3": {"Ta": 12.0, "Ni": 12.3, "B": 8.7}}, "ground_state": {"method": "r²SCAN", "program": "our DFT code", "energy_above_hull_meV_per_atom": 31, "magnetic_order": "none"}, "notes_on_the_results": {"notes": ["The remaining notes are on the crystal's structure and ground state.", "The crystal lies 31 meV per atom above another structure of this formula, one from our own calculations in space group Pnma."]}, "run_times": {"this_property": ["Our DFT code, r²SCAN single point with Bader charges (6 atoms, 1,404 k-points): 29 s on 4 vCPUs (AMD EPYC)."]}}